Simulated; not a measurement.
{"formula": "Eu6TaO12", "space_group": "R-3", "property": "relaxed structure and formation energy", "method": {"name": "r²SCAN", "program": "our DFT code", "known_error": "On oxides and halides in our tests, it missed measured formation enthalpies by 0.07 eV per atom and volumes by 1% on average. Its competing phases and elements may have used any of our builds. Put on one zero, their energies agreed within 0.13 meV per atom in nine of ten, but about one magnetic run in fifty ended in another state."}, "notes": ["A learned potential took the relaxation's first steps, and DFT finished it. No distortion of lower symmetry was looked for, except any that an order of spins or orbitals brings, so the crystal may be unstable against one.", "The values with spin–orbit coupling rest on a further run, with no atom moved and the spins started along c. All the others leave it out. In our tests on six compounds, our DFT code and VASP differed by 0.01 eV per atom on average in the coupling's effect on the formation energy.", "The hull is built from a list of measured and predicted phases of these elements, in the same method. Most of those were relaxed by a learned potential and then loosely by DFT, which in a few left the potential's cell as it was.", "In our tests the cohesive energies of 22 transition metals missed by 0.4 eV per atom on average, and a compound carries its elements' errors in proportion.", "The states at the Fermi level are averaged over about 0.1 eV.", "A label such as O1 counts that element's sites, in the structure's order.", "The formation energy is relative to distorted bcc Eu (antiferromagnetic in r²SCAN), bcc Ta and O₂ molecules.", "Our list of phases has no other structure of this formula, so none was compared.", "r²SCAN can make the volume of a compound of divalent Eu 5% too small. It also binds trivalent Eu too weakly, by about 0.6 eV for each Eu atom beyond its usual error, in our test against measurement.", "r²SCAN can choose the wrong magnetic order in a metal."], "caution": "Some of these results are doubtful; see the notes after them.", "structure": {"cell": {"a": 9.912, "c": 9.512}, "sites": [["Eu", "18f", 0.0487, 0.2584, 0.6527], ["Ta", "3a", 0, 0, 0], ["O", "18f", 0.0335, 0.2249, 0.4017], ["O", "18f", 0.0408, 0.1896, 0.8906]], "relaxed_in": "r²SCAN", "before_relaxation": {"source": "a guess, made by putting other elements into another crystal's structure, and relaxing or resizing it with learned potentials", "space_group": "R-3", "cell": {"a": 9.912, "c": 9.518}, "sites": [["Eu", "18f", 0.0491, 0.2585, 0.6526], ["Ta", "3a", 0, 0, 0], ["O", "18f", 0.0345, 0.2255, 0.4019], ["O", "18f", 0.0415, 0.19, 0.8909]]}}, "values": {"formation_energy_eV_per_atom": -3.137, "energy_above_hull_meV_per_atom": 0, "cohesive_energy_eV_per_atom": 6.04, "band_gap_eV": 0.0, "states_at_fermi_level_per_eV_per_atom": 0.48, "unenhanced_sommerfeld_coefficient_mJ_per_K2_per_mol_of_atoms": 1.14, "density_g_per_cm3": 7.91, "volume_Å3_per_atom": 14.2, "magnetic_order": "ferromagnetic", "kind_of_order_is_decided_in_this_method": true, "net_moment_μB_per_formula_unit": 35.0, "formation_energy_with_spin_orbit_eV_per_atom": -3.161, "band_gap_with_spin_orbit_eV": 0.0, "states_at_fermi_level_with_spin_orbit_per_eV_per_atom": 0.52, "dimensions_of_bonding": 3, "is_polar": false, "nearest_neighbours_Å": {"Ta–O": 2.0, "Eu–O": 2.22}, "neighbours": {"Eu": "7 O at 2.22 to 2.58 Å", "Ta": "6 O at 2.00 Å [TaO₆ octahedron, angles 85 to 95°]", "O1": "4 Eu at 2.22 to 2.40 Å", "O2": "1 Ta at 2.00 Å and 3 Eu (1 at 2.35, 1 at 2.43 and 1 at 2.58 Å)"}, "shortest_distances_of_other_pairs_Å": {"Eu–Ta": 3.6, "Eu–Eu": 3.6}, "lowest_mixture_of_other_formulas": [{"formula": "Eu3TaO7", "space_group": "Cmcm", "share_of_atoms": 0.579, "formation_energy_eV_per_atom": -3.252, "structure_is_by_analogy": true}, {"formula": "Eu2O3", "space_group": "Ia-3", "share_of_atoms": 0.263, "formation_energy_eV_per_atom": -3.137}, {"formula": "EuO2", "space_group": "C2/m", "share_of_atoms": 0.158, "formation_energy_eV_per_atom": -2.653, "structure_is_by_analogy": true}], "energy_above_that_mixture_meV_per_atom": -10}, "notes_on_the_results": {"notes": ["Through its 7 O, Eu shares edges with 8 Eu and 1 Ta, and corners with 2 Eu and 1 Ta. Through its 6 O, Ta shares edges with 6 Eu, and corners with 6 Eu.", "The relaxed crystal is itself among the listed phases, one built by analogy with a form of Ho₆ReO₁₂.", "Its Eu has a moment of about 6 μB, which marks it as trivalent, or nearly so. The real trivalent ion has no moment in its ground state, since its orbital moment, which is left out here, cancels its spin. r²SCAN also puts its one empty majority-spin 4f level at or just above the Fermi level, which closes any real gap or makes it far too narrow.", "It has no gap, as the valence and conduction bands overlap, by at least 0.14 eV. r²SCAN puts europium's filled 4f states too high, which often closes a gap, and then makes its magnetic order unreliable. In that functional the crystal's electrons nearly fill whole bands, so the real one may well be a semiconductor."]}, "run_times": {"relaxation_and_ground_state": ["The learned potential PET-OMat, first guess at the structure, which DFT may not use (19 atoms): 7 s on 4 vCPUs (Intel Xeon).", "Our DFT code, r²SCAN single point (19 atoms, 54 k-points, spin-polarised): 32 s on 4 vCPUs (Intel Xeon).", "Our DFT code, r²SCAN single point, 15 runs (spin-polarised): from 6 s (19 atoms, 128 k-points, light settings) to 3.8 min (38 atoms, 216 k-points) on 16 vCPUs, summing to 15 min.", "Our DFT code, r²SCAN relaxation, 3 runs (spin-polarised): from 20 s (19 atoms, 160 k-points, 5 steps) to 6.8 min (38 atoms, 216 k-points, 4 steps) on 16 vCPUs, summing to 11 min.", "Our DFT code, r²SCAN single point with band energies, 2 runs (19 atoms, 432 k-points, spin-polarised): 77 s (bands at 172 k-points) and 81 s (bands at 44 k-points) on 16 vCPUs (Intel Xeon).", "Our DFT code, r²SCAN single point with density of states (19 atoms, 81 k-points, 648-point k-mesh for the density of states, spin-polarised): 13 s on 16 vCPUs (AMD EPYC).", "Our DFT code, r²SCAN+SOC single point with density of states (19 atoms, 81 k-points, 648-point k-mesh for the density of states): 76 s on 16 vCPUs (Intel Xeon).", "Together these used 8.1 vCPU-hours."]}}